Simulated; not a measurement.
{"formula": "Mg30CrVO32", "space_group": "P4/mmm", "property": "orbital make-up of the electronic states", "method": {"name": "r²SCAN+U (U = 1 eV on Cr and 1 eV on V), with Löwdin's projections of the states", "program": "our DFT code", "known_error": "In our tests on eleven compounds of Cr to Ni, VASP's U, which acts on other orbitals than our DFT code's, gave the d states 1 to 9 points more of the valence edge, in one made the lowest empty state another band's, and moved the d states' centre up by up to 0.4 eV and the anion's p down by up to 0.6 in the five where those were compared, while another choice of orbitals often changes a share by 10 to 60% of itself."}, "notes": ["Our DFT code projects the states on free atoms' orbitals, made orthogonal by Löwdin's method, and our own script averages over energy, so counts and shares are approximate.", "A shell's centre is the mean energy of the middle 80% of its filled states, over all its element's atoms, and its marks are the means around their 10% and 90% points. Its count includes its share of the bonds, so a formally empty shell has one too.", "What a shell has below the lowest energy that is counted, as in the 2s bands of N, O and F, is left out, so its count can be short.", "Energies are from the valence-band top, and states are counted down to −12 eV. A shell may have gaps between its marks, so its centre is a mean and needn't be a level. Weight in a distant band can pull a mark far out, and the centre too.", "The U lowers the filled states of the shell that it acts on and raises the empty ones, so these figures depend on its size.", "The shares of the highest filled and the lowest empty state are means over any states that are degenerate with them. Those within 0.3 eV can differ, since a flatter band nearby can outweigh that state.", "The rest of the states lies in shells that aren't named, such as most elements' outer s, or in no orbital, as between the atoms. Most metals' empty p shells aren't projected on, so their neighbours' counts and shares take in part of that weight.", "The remaining notes are on the crystal's structure and ground state.", "In our tests on oxides, the gap in r²SCAN with a U missed measured ones by 0.5 eV on average, and was about as often too wide as too narrow.", "r²SCAN+U can choose the wrong magnetic order, or give one to a crystal that really has none."], "caution": "The crystal's structure or ground state is in some doubt; see the notes after the results.", "values": {"filled_shells": {"Cr 3d": {"electrons_per_atom": 4.5, "centre_eV": -2.75, "lower_mark_eV": -6.9, "upper_mark_eV": -0.2}, "V 3d": {"electrons_per_atom": 3.6, "centre_eV": -1.96, "lower_mark_eV": -6.7, "upper_mark_eV": -0.9}, "O 2p": {"electrons_per_atom": 5.5, "centre_eV": -5.72, "lower_mark_eV": -7.6, "upper_mark_eV": -4.4}}, "shares_within_0.3_eV_of_the_valence_band_top_percent": {"Cr 3d": 71, "O 2p": 22, "the rest": 7}, "shares_within_0.3_eV_of_the_conduction_band_bottom_percent": {"Cr 3d": 75, "O 2p": 16, "the rest": 9}, "shares_of_the_highest_filled_state_percent": {"Cr 3d": 71, "O 2p": 23, "the rest": 6}, "shares_of_the_lowest_empty_state_percent": {"Cr 3d": 74, "O 2p": 15, "V 3d": 1, "the rest": 10}, "other_spins_edge_below_the_valence_band_top_eV": 0.92, "other_spins_edge_above_the_conduction_band_bottom_eV": 0.21, "top_and_bottom_have_opposite_spins": false}, "structure": {"cell": {"a": 8.408, "c": 8.485}, "sites": [["Mg", "1a", 0, 0, 0], ["Mg", "1c", 0.5, 0.5, 0], ["Mg", "2e", 0, 0.5, 0.5], ["Mg", "2f", 0, 0.5, 0], ["Mg", "4j", 0.2501, 0.2501, 0], ["Mg", "4k", 0.25, 0.25, 0.5], ["Mg", "8s", 0.2492, 0, 0.2479], ["Mg", "8t", 0.2493, 0.5, 0.2494], ["Cr", "1b", 0, 0, 0.5], ["V", "1d", 0.5, 0.5, 0.5], ["O", "2g", 0, 0, 0.2344], ["O", "2h", 0.5, 0.5, 0.246], ["O", "4i", 0, 0.5, 0.2504], ["O", "4l", 0.2528, 0, 0], ["O", "4m", 0.2496, 0, 0.5], ["O", "4n", 0.2501, 0.5, 0], ["O", "4o", 0.2452, 0.5, 0.5], ["O", "8r", 0.2501, 0.2501, 0.2506]], "relaxed_in": "r²SCAN+U (U = 1 eV on Cr and 1 eV on V)", "starting_structure": "a calculated one from the Materials Project"}, "ground_state": {"method": "r²SCAN+U", "program": "our DFT code", "energy_above_hull_meV_per_atom": 22, "magnetic_order": "ferrimagnetic", "kind_of_order_is_decided_in_this_method": false}, "notes_on_the_results": {"notes": ["The remaining notes are on the crystal's structure and ground state.", "The lowest calculated mixture of competing phases rests on the fitted energy of Cr, with which that metal's compounds are usually off by 0.1 eV for each of its atoms, and seldom by over 0.3. Alloys and other metal-rich compounds of Cr are left out in r²SCAN+U, and one of them might lower the mixture.", "The magnetic order is undecided, since the lowest states are too close to rank with confidence.", "The electrons with a U may settle in several states, and this is the lowest that a search found in this cell."]}, "run_times": {"this_property": ["Our DFT code, r²SCAN+U single point with density of states (64 atoms, 3×3×3 k-mesh, 7×7×7 k-mesh for the density of states, spin-polarised): 3.7 min on 16 vCPUs (Intel Xeon)."]}}